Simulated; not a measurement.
{"step": "Al(C2H5)2(CH3O)* → Al(C2H5)(CH3O)* + C2H5*", "face": "Al₃Ta(110)", "about": "Part of a network of reactions for the thermal atomic layer deposition of Al3Ta on itself. The slab was cut from the crystal at rev-vdW-DF2's lattice (a = 3.846, c = 8.550 Å), and is 8.1 Å thick, with its lowest 57% of atoms held and Al outermost. In rev-vdW-DF2 it had the lowest surface energy of 23 endings of 9 low-index faces that aren't polar, each in its smallest cell, at chemical potentials midway between those of the film's equilibria with its two neighbouring solids. In rev-vdW-DF2's tests of this slab with Cl, CO and an adatom, a finer k-mesh than the energies' moved an energy of adsorption by up to 0.01 eV (0.7%), a wider cell (where the site was the same) by 0.01 eV (0.6%), and more held layers by 0.04 eV (2.3%), where the percentages are of those energies' mean size.", "method": "Plane-wave PAW DFT in our DFT code. rev-vdW-DF2 made the structures and vibrations, from starts that learned potentials proposed, and r²SCAN+rVV10, optB88-vdW and RPBE are single points on those structures. optB88-vdW is close kin to rev-vdW-DF2, so their agreement shows little, and RPBE has no dispersion, so it binds large fragments too weakly. A star marks what is adsorbed. Each fragment is alone in its cell on a clean face, where a film that grows is crowded and rough. Energies are electronic, with no zero-point energy unless they say so. The slab is Al66Ta18, with its lowest 48 atoms held, in a cell of 1.40 nm² by 25 Å, with a dipole correction. Its k-mesh is 2×2 shifted for structures and 3×3 for energies, which are extrapolated from a Gaussian smearing of 0.2 eV. Each energy had a search for lower electronic states. rev-vdW-DF2's also tested for a magnet, and the other methods have spin only where it found one. Wavenumbers are with the slab held still, so by the reduced mass the stretch of a bond to one of its atoms is too low, by up to about half where that atom is much the lighter. Reactants and products are each at their lowest found, and apart, from runs that aren't among those timed here. Free molecules and solids were relaxed in rev-vdW-DF2 too, in cells and meshes of their own, and each method has one cutoff for them and the slab. Atoms count as bonded within 1.22 times the sum of their covalent radii plus 0.1 Å, and hollows of different stacking aren't told apart.", "search": "The learned potential PET-MAD began 18 scans and 40 guesses with the bonds half made, and refined the lowest, which it also tried at 24 other places. Another learned potential climbed from 32 copies of the lowest tops. DFT tried 3 of the lowest paths, and a lower one may exist. Moves between sites and conformers are taken to be faster than the step. One calculator jumped between all these structures, which is the likely cause of any warning on its trajectory's energy.", "known_errors": ["Against 15 barriers of small molecules on Ru, Rh, Ir and NiAl, derived from measurements (three are those of functionals that match molecular beams, one of them RPBE), the mean absolute error was 0.41 eV (46% of the mean size) in rev-vdW-DF2, 0.50 (55%) in r²SCAN+rVV10, 0.35 (39%) in optB88-vdW and 0.16 (18%) in RPBE. On average rev-vdW-DF2 put the 7 from the gas 0.56 eV (77%) too low, the 5 splittings on the surface 0.29 eV (31%) too low and the 3 recombinations 0.28 eV (22%) too high. In rev-vdW-DF2, 29 differences between them of over 0.2 eV (0.87 on average) were 58% off, and 86% had the right sign. So rev-vdW-DF2 missed our pass mark (0.2 eV and 25%, with differences under 50% off and 85% right in sign). RPBE met it. Trends between faces are barely tested. No measured case had a halogen, a precursor or a large ligand, or was on Mo or a silicide.", "In all 26 whole reactions that were checked against tabulated enthalpies (of metal halides, carbonyls and RuO₄), all four methods put the way from the gaseous precursor to the film too far uphill, by a mean 1.6 to 1.9 eV a molecule (47% to 57% of the mean size). Their spread doesn't show this error, and how it's shared among the steps is unknown.", "A random 162 steps were searched again on PET-MAD alone, about three times as hard and from another seed. In rev-vdW-DF2 its top was over 0.1 eV lower (about 14% of a typical barrier) in 24, and that much higher in 11. Only 10 of the lower ones were converged saddles that lead to the products, and those were at most 0.5 eV lower.", "As a test of the program alone, VASP made r²SCAN+rVV10 single points on the same structures for 1099 steps of smaller fragments without spin. Its barriers differed from our DFT code's by a mean 0.004 eV (0.6% of their mean size), and by at most 0.03."], "outcome": "On the lowest proposed path DFT found no saddle, and its products relaxed straight back to the reactants. The path may rise further, so the barrier is a lower bound for it. The top is no stationary point: DFT relaxed it with its reacting coordinates held where PET-MAD's path was highest, and with springs on any other bond within the adsorbate that was about to part.", "top_above_the_reactants_eV": {"rev-vdW-DF2": -0.04, "r²SCAN+rVV10": 0.01, "optB88-vdW": -0.06, "RPBE": -0.1, "range": "0.11 eV, of values near zero (0.07 eV without RPBE)"}, "top_above_the_free_molecule_eV": {"rev-vdW-DF2": -2.19, "r²SCAN+rVV10": -2.38, "optB88-vdW": -2.23, "RPBE": -0.94, "range": "1.44 eV, 74% of their mean size (0.19 eV without RPBE)", "signs": "agree"}, "reaction_energy_eV": {"rev-vdW-DF2": 0.17, "r²SCAN+rVV10": 0.28, "optB88-vdW": 0.16, "RPBE": -0.09, "range": "0.37 eV, 211% of their mean size (0.12 eV without RPBE)", "signs": "differ, but only by RPBE's"}, "rates": {"about": "By transition-state theory, at kT/h over the highest in free energy of the top and the two sides, with no tunnelling, diffusion or count of equivalent paths. Where two fragments meet, a constant is per site, and is to be multiplied by both coverages. The adsorbate's atoms vibrate harmonically on a rigid slab, with imaginary modes and those under 50 cm⁻¹ raised to that, which understates the entropy of what is loosely bound.", "°C": [200, 300, 400], "forward": {"rev-vdW-DF2_zero_point_change_to_the_top_eV": -0.01, "rev-vdW-DF2_prefactor_over_the_top_at_300_°C_per_s": "4.3e+12", "log10_rate_constant_per_s": {"rev-vdW-DF2": [12.3, 12.7, 13.0], "r²SCAN+rVV10": [11.2, 11.8, 12.2], "optB88-vdW": [12.5, 12.9, 13.1], "RPBE": [13.0, 13.1, 13.1], "range": [1.8, 1.3, 0.9], "range_without_RPBE": [1.3, 1.1, 0.9]}}, "backward": {"rev-vdW-DF2_zero_point_change_to_the_top_eV": 0.0, "rev-vdW-DF2_prefactor_over_the_top_at_300_°C_per_s": "3.5e+11", "log10_rate_constant_per_s": {"rev-vdW-DF2": [13.0, 13.1, 13.1], "r²SCAN+rVV10": [13.0, 13.1, 13.1], "optB88-vdW": [13.0, 13.1, 13.1], "RPBE": [10.9, 11.2, 11.3], "range": [2.1, 1.9, 1.8], "range_without_RPBE": [0.0, 0.0, 0.0]}}, "from_the_gas": {"about": "Of an ideal gas that is trapped at every collision, and then either leaves or takes this step, on 15 sites a nm².", "collisions_per_site_and_s_at_10_Pa": [7500.0, 6800.0, 6300.0], "log10_chance_per_collision": {"rev-vdW-DF2": [0.0, 0.0, 0.0], "r²SCAN+rVV10": [0.0, 0.0, 0.0], "optB88-vdW": [0.0, 0.0, 0.0], "RPBE": [0.0, -0.1, -0.3], "range": [0.0, 0.1, 0.3], "range_without_RPBE": [0.0, 0.0, 0.0]}}}, "in_rev-vdW-DF2": {"apart": {"Al(C2H5)2(CH3O)*": "Al to 2 Al and 1 Ta; C to 1 Al; O to 1 Al", "Al(C2H5)(CH3O)*": "Al to 4 Al and 1 Ta; O to 1 Al", "C2H5*": "C to 1 Al"}, "along_the_path": {"before": {"eV_against_the_top_on_the_structures_mesh": 0.0, "parting_Al1–C2_Å": 2.84, "bonded": "Al to 4 Al and 1 Ta; C to 1 Al; O to 1 Al"}, "top": {"eV_against_the_top_on_the_structures_mesh": 0.0, "parting_Al1–C2_Å": 2.91, "bonded": "Al to 4 Al and 1 Ta; C to 1 Al; O to 1 Al"}}, "at_the_top": {"bonds_to_the_slab_Å": {"Al1–Ta(s)": [2.71], "Al1–Al(s)": [2.86, 2.91, 2.96, 3.04], "C2–Al(s)": [2.06], "O20–Al(s)": [1.9]}, "own_bonds_Å": {"C2–C5": 1.53, "Al1–C9": 1.99, "C9–C12": 1.54, "Al1–O20": 1.87, "C16–O20": 1.44}, "bader_charge_e": "not given, as its basins were doubtful", "work_function_eV": {"clean": 4.01, "with_it": 3.69}, "d_band_centre_of_the_bonded_atoms_when_clean_eV": 0.47, "largest_move_of_a_slab_atom_Å": 0.29, "wavenumbers_cm-1": "41 53 56 65 79 87 104 111 131 155 162 189 196 203 217 241 279 388 411 473 558 583 606 870 900 922 934 971 973 1003 1131 1153 1154 1171 1193 1212 1356 1358 1389 1393 1419 1429 1435 1440 1443 1445 1450 2873 2903 2905 2907 2911 2926 2938 2960 2963 2965 2969 2995 3018", "structure_Å": "Al1 0.00 0.00 1.47; C2 -1.50 2.33 2.34; H3 -2.53 2.68 2.54; H4 -1.45 1.37 2.90; C5 -0.50 3.33 2.94; H6 -0.61 4.33 2.48; H7 0.55 3.02 2.77; H8 -0.62 3.45 4.03; C9 1.13 0.21 3.09; H10 1.89 0.99 2.93; H11 0.51 0.58 3.92; C12 1.83 -1.10 3.51; H13 2.37 -0.99 4.47; H14 2.57 -1.42 2.76; H15 1.12 -1.93 3.63; C16 -1.96 -1.65 3.08; H17 -2.93 -1.12 3.05; H18 -2.13 -2.73 3.15; H19 -1.38 -1.30 3.95; O20 -1.22 -1.36 1.88; Ta(s) -0.03 0.10 -1.24; Al(s) 1.35 -2.05 -0.10; Al(s) -1.46 2.28 0.28; Al(s) -1.49 -2.04 0.12; Al(s) 1.34 2.26 -0.07"}}, "notes": ["No barrier was sought between the gas and its adsorbed state.", "In rev-vdW-DF2, r²SCAN+rVV10, optB88-vdW, RPBE the top lies below the reactants or the products, so the barrier is only the rise to the higher of those."], "run_times": ["a search for a fragment's poses with the learned potential PET-MAD (104 atoms): 1,001 s on 16 vCPUs (AMD EPYC).", "a search for a step's saddles with the learned potential PET-MAD (104 atoms): 1,106 s on 16 vCPUs (AMD EPYC).", "rev-vdW-DF2 search for a saddle and its ends in our DFT code, with the learned potential PET-MAD choosing the steps, 2 runs (104 atoms): 603 to 1,114 s each on 16 vCPUs (AMD EPYC, Intel Xeon).", "rev-vdW-DF2 relaxation of a slab in our DFT code (84 atoms): 35 s on 16 vCPUs (AMD EPYC).", "rev-vdW-DF2 single point on a slab in our DFT code, with a search for lower electronic states, 3 runs (84 to 104 atoms): 18 to 396 s each on 16 vCPUs (AMD EPYC, Intel Xeon).", "r²SCAN+rVV10 single point on a slab in our DFT code, with a search for lower electronic states, 2 runs (84 to 104 atoms): 126 to 155 s each on 16 vCPUs (AMD EPYC).", "optB88-vdW single point on a slab in our DFT code, with a search for lower electronic states, 2 runs (84 to 104 atoms): 29 to 51 s each on 16 vCPUs (AMD EPYC).", "RPBE single point on a slab in our DFT code, with a search for lower electronic states, 2 runs (84 to 104 atoms): 28 to 95 s each on 16 vCPUs (AMD EPYC, Intel Xeon).", "searches for saddles and their ends with a learned potential, and not DFT (104 atoms): 9 s on one shared H100.", "rev-vdW-DF2 force constants of an adsorbate by finite differences in our DFT code, 4 runs (104 atoms): 442 to 1,347 s each on 16 vCPUs (AMD EPYC, Intel Xeon)."]}